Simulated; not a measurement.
{"formula": "MnTiO3", "space_group": "R-3", "property": "relaxed structure and ground state", "method": {"name": "RPBE", "program": "dft", "in_general": "The crystal is relaxed with density functional theory in a plane-wave PAW code, using RPBE, a GGA functional, with spin. DFT starts from a learned potential's guess (PET-MAD or PET-OMat) where that lies near the starting structure, and from the starting structure too where the guess goes far. A few collinear magnetic orders are tried wherever a moment survives, and the relaxation keeps the starting symmetry unless such an order lowers it. All this is at 0 K, for perfectly ordered crystals, without zero-point energy, spin–orbit coupling, a Hubbard U or long-range dispersion forces."}, "structure": {"cell": {"a": 5.188, "c": 14.521}, "sites": [["Mn", "6c", 0, 0, 0.1423], ["Ti", "6c", 0, 0, 0.3541], ["O", "18f", 0.0132, 0.3724, 0.9223]], "relaxed_in": "RPBE", "starting_structure": "a measured one from the Crystallography Open Database", "before_relaxation": {"space_group": "R-3", "cell": {"a": 5.139, "c": 14.286}, "sites": [["Mn", "6c", 0, 0, 0.1398], ["Ti", "6c", 0, 0, 0.3522], ["O", "18f", 0.0133, 0.3759, 0.9241]]}}, "values": {"volume_Å3_per_atom": 11.28, "density_g_per_cm3": 4.44, "formation_energy_eV_per_atom": -2.291, "band_gap_eV": 1.56, "least_direct_gap_eV": 1.65, "magnetic_order": "antiferromagnetic", "net_spin_moment_μB_per_formula_unit": 0.0, "largest_atomic_spin_moment_μB": 4.0}, "measured": ["Measured at an unlisted temperature: a = 5.139 Å and c = 14.286 Å (Liferovich and Mitchell, Physics and Chemistry of Minerals, 2005; COD 9007384). The relaxed volume is 3.6% larger. In the measured cell, the relaxed fractional coordinates put every atom within 0.04 Å of its measured place."], "notes_on_the_results": {"notes": ["Relaxed MnTiO₃: space group R-3, 10 atoms in the primitive cell, 11.28 Å³ per atom, 4.44 g/cm³", "Neighbours: Mn has 6 O (3 at 2.12 and 3 at 2.29 Å) [MnO₆ octahedron, angles 74 to 102°]. Ti has 6 O (3 at 1.90 and 3 at 2.14 Å) [TiO₆ octahedron, uneven bonds, angles 80 to 102°]. O has 2 Ti at 1.90 and 2.14 Å and 2 Mn at 2.12 and 2.29 Å. The shortest Ti–Ti distance is 3.06 Å, Mn–Ti 3.08 Å and Mn–Mn 3.08 Å.", "Formation energy: −2.291 eV per atom, from α-Mn (space group I-43m, taken as ferrimagnetic, unlike the real metal), hcp Ti (space group P6_3/mmc) and O₂ molecules.", "Magnetism: antiferromagnetic, with no net moment. Spins are opposed in all of the Mn–Mn pairs at 3.08 Å and in all at 4.13 Å. The spins form alternating (012) layers, 1.6 to 2.2 Å apart. The moments within atomic spheres, whose radii are about 0.4 of each atom's shortest bond and so grow with it, are Mn ±4.00 μB.", "This is the lowest state found from eight collinear starts. On the structure relaxed from parallel spins, rougher runs with fewer k-points give the states these energies in meV per Mn, by the share of Mn–Mn pairs that are opposed: this order (all at 3.11 Å and all at 4.04 Å), −60; all at 3.11 Å and none at 4.04 Å, −58; 2/3 at 3.11 Å and none at 4.04 Å, −46; 2/3 at 3.11 Å and all at 4.04 Å, −43; parallel, 0. With each relaxed and with the full k-points, this state lies 64 meV per Mn below parallel spins. The list leaves out further states, from −28 up.", "Band gap (RPBE): 1.56 eV, indirect, from a point near k = (0.44, −0.06, 0.79) to the zone-boundary point k = (0, 0.5, 1). The least direct gap is 1.65 eV, at a point near k = (0.1, 0.39, 0.34). Here k is in the reciprocal axes of the conventional cell."]}, "run_times": {"this_calculation": ["RPBE single point, 11 runs (spin-polarised): from 3 s (10 atoms, 98 k-points) to 39 s (10 atoms, 7×7×7 k-mesh) on 4 vCPUs, summing to 2.2 min.", "RPBE relaxation, 2 runs (10 atoms, 98 k-points, spin-polarised, 8 steps): 19 to 32 s each on 4 vCPUs (AMD EPYC).", "RPBE single point with band energies (10 atoms, 7×7×7 k-mesh, bands at 92 k-points, spin-polarised): 13 s on 16 vCPUs (Intel Xeon).", "RPBE single point with band energies, 2 runs (10 atoms, 7×7×7 k-mesh, spin-polarised): 20 s (bands at 15 k-points) and 25 s (bands at 52 k-points) on 4 vCPUs (AMD EPYC).", "Together these used 19 vCPU-minutes."]}}